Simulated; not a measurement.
{"subject": "Diffusion of one Hf adatom at a close-packed step of Ta(110)", "series": ["Adatoms at a close-packed step of Ta(110), in which the adatom changes", "Hf adatoms at a close-packed step of metals' bcc (110) faces, in which the substrate's metal changes"], "substrate": "The cell has Ta₈₀ and one adatom, in 11.37 × 12.28 Å at 90°, and is 25.1 Å high. It was cut from the bcc crystal (a = 3.281 Å in PBEsol), with close-packed rows along x, and its lowest 40 atoms are held. The slab is the vicinal (5 4 1) face, whose straight steps have no kinks and lie only four or five rows apart. The clean slab was relaxed in each semilocal method, also from one random shake, which found nothing lower by over 0.02 eV. No other reconstruction was tried, whatever the real face does.", "method": {"PBEsol": "Plane-wave PAW in the DFT code, with a cutoff of 420 eV (the middle of a smooth one), 3 × 3 k-points centred on Γ, Gaussian smearing of 0.15 eV extrapolated to zero, and a dipole correction. Sites and saddles were run without spin, unless a test of each found a lower magnetic state. Each site and saddle is converged to 0.03 eV/Å on DFT's own forces, and each saddle's DFT curvature along its path is negative or nearly zero, unless a doubt says otherwise. Forces had an SCF tolerance of 1e-6 eV an atom, which is looser than the default. Each energy had the default, and the program's search for lower electronic states. In a magnetic slab that search keeps the order of the slab's moments.", "r²SCAN+rVV10": "Converged in the same way at its own lattice constant (+0.4%), with a cutoff of 450 eV. Its points began at PBEsol's, and it had no search of its own for other sites or paths.", "RPBE": "Converged in the same way at its own lattice constant (+1.8%), with a cutoff of 420 eV. Its points began at PBEsol's, and it had no search of its own for other sites or paths.", "search": "The learned potential PET-MAD-S v1.6.0 and then PET-OMat-S v1.0.0, corrected to this case's 36 PBEsol points, proposed the structures. From 26 unlike places it found 4 sites and traced 3 paths between sites, and 1 exchange with one surface atom, of which DFT followed the lowest if it came within about 0.6 eV of the hops. Every energy here is DFT's, but which sites a saddle joins, and the stability of each point in other directions, rest on that corrected potential.", "left_out": "The energies have no zero-point or thermal part, and no spin–orbit coupling. The cell is neutral, and the surface has no defects but those named."}, "known_errors": ["Against 5 measured barriers along steps, r²SCAN+rVV10's median error is 35% (0.27 eV), and against 10 measured Ehrlich–Schwoebel barriers it is 0.15 eV (120% of their mean size), with 0.68 eV the worst. PBEsol's are 39% and 136%, and RPBE's 30% and 98%. Always guessing the median measured value would err by 18% and 0.05 eV (44%), so both miss our marks. It was noticed afterwards that one measured descent probably counts from a trap at the step's brink. Counted so, r²SCAN+rVV10's median error falls to 0.10 eV (85%), which still misses. Real steps have kinks, at which descent can be easier. On flat faces, mostly of metals, r²SCAN+rVV10's barriers have a median error of 26% against 87 measurements, which misses our mark of 20%.", "Against 26 measured adsorption energies of metal atoms, nearly all on metals, r²SCAN+rVV10's median error is 26% (0.53 eV; always guessing the measured median gives 15%), and it binds too strongly in 21. That misses our mark of 10%.", "A harder search from other starts, begun on another potential, was made for 7 random cases of this sort (1 slower one had not ended, and may do worse). It changed none of 27 barriers by over 0.03 eV, and 1 more had a value in only one of the searches. Rearranged structures are only met by chance, and it met one over 0.1 eV below the usual search's lowest in none of those cases.", "In 4 random cases at steps, one more layer with a finer k-mesh and more vacuum changed barriers by a mean of 0.02 eV (4% of their mean size) and at most 0.05 eV, and adsorption energies by a mean of 0.01 eV (1% or less of their mean size) and at most 0.01 eV. It changed one case's Ehrlich–Schwoebel barriers by more, from +0.09 to -0.06 eV by a hop, and from -0.07 to -0.16 by exchange. Wider terraces weren't tried. "], "meanings": "An adsorption energy is from the clean slab and the free atom, and is negative where the atom binds. The terrace's hop runs along the step, between the first and second rows behind the edge's own. A barrier for descending counts from the lowest site at the brink, or from the terrace's if the brink has none. An Ehrlich–Schwoebel barrier is the descent's saddle less that of the terrace's hop. In an exchange the adatom takes the place of an atom of the edge, and pushes it out to the step's foot. Exchange on the terrace and along the foot isn't covered, though on some (100) faces it is the terrace's easier move.", "doubts": ["Some of these results are doubtful; see the notes after them."], "energies_eV": {"barrier for hopping on the terrace": {"PBEsol": 0.343, "r²SCAN+rVV10": 0.33, "RPBE": 0.351}, "barrier for hopping along the step's foot": {"PBEsol": 0.37, "r²SCAN+rVV10": 0.373, "RPBE": 0.367}, "barrier for descending by a hop": {"PBEsol": 1.625, "r²SCAN+rVV10": 1.661, "RPBE": 1.507}, "barrier for descending by exchange": {"PBEsol": 0.564, "r²SCAN+rVV10": 0.513, "RPBE": 0.53}, "adsorption energy at the step's foot": {"PBEsol": -7.384, "r²SCAN+rVV10": -7.054, "RPBE": -6.194}}, "agreement_between_methods": ["The barrier for hopping along the step's foot spans 0.006 eV among these 3 methods, or 2% of their mean size.", "The adsorption energy at the step's foot spans 1.190 eV among these 3 methods, or 17% of their mean size.", "Of descent by a hop and descent by exchange, descent by exchange is lower in PBEsol, r²SCAN+rVV10 and RPBE.", "They agree on the sign of each energy that more than one of them gives."], "rates_per_second": {"about": "At 25, 100, 250 and 400 °C, for crossing one copy of that saddle from the site that its barrier counts from, by transition-state theory with no tunnelling or recrossing. Every method takes PBEsol's prefactors, which treat the adatom alone, on a held slab, as a quantum harmonic oscillator. The prefactors haven't been checked against measurements, and an error of 0.1 eV in a barrier changes a rate 49-fold at 25 °C and 5.6-fold at 400 °C.", "hopping on the terrace": {"prefactor": "1.3e12, 1.3e12, 1.3e12, 1.3e12 (from vibrations of 1.4, 1.9 and 4.0 THz at the site, and 2.0 and 4.1 THz across the saddle)", "PBEsol": "2.1e6, 3.1e7, 6.7e8, 3.6e9", "r²SCAN+rVV10": "3.6e6, 4.7e7, 8.9e8, 4.6e9", "RPBE": "1.6e6, 2.4e7, 5.6e8, 3.2e9", "fastest_over_slowest": "2.3, 1.9, 1.6, 1.4"}, "hopping along the step's foot": {"prefactor": "1.7e12, 1.7e12, 1.7e12, 1.7e12 (from vibrations of 1.8, 2.6 and 3.8 THz at the site, and 2.7 and 3.9 THz across the saddle)", "PBEsol": "9.5e5, 1.7e7, 4.6e8, 2.9e9", "r²SCAN+rVV10": "8.5e5, 1.6e7, 4.3e8, 2.7e9", "RPBE": "1.1e6, 1.9e7, 5.0e8, 3.0e9", "fastest_over_slowest": "1.3, 1.2, 1.1, 1.1"}, "descending by a hop": {"prefactor": "1.7e12, 1.7e12, 1.7e12, 1.7e12 (from vibrations of 1.6, 2.0 and 4.0 THz at the site, and 1.9 and 3.9 THz across the saddle)", "PBEsol": "5.7e-16, 1.9e-10, 3.7e-4, 1.1e0", "r²SCAN+rVV10": "1.4e-16, 6.2e-11, 1.7e-4, 6.2e-1", "RPBE": "5.7e-14, 7.5e-9, 5.1e-3, 8.8e0", "fastest_over_slowest": "4.0e2, 1.2e2, 30, 14"}, "descending by exchange": {"prefactor": "1.3e12, 1.3e12, 1.3e12, 1.3e12 (assumed to be that for hopping on the terrace, so these rates may be tenfold off or more)", "PBEsol": "3.9e2, 3.3e4, 5.0e6, 8.1e7", "r²SCAN+rVV10": "2.9e3, 1.6e5, 1.5e7, 1.9e8", "RPBE": "1.5e3, 9.4e4, 1.1e7, 1.5e8", "fastest_over_slowest": "7.3, 4.9, 3.1, 2.4"}}, "sites_and_saddles_in_PBEsol": {"terrace site": {"nearest_neighbours_A": "1 Ta at 2.65, 1 Ta at 2.71, 1 Ta at 3.00, 1 Ta at 3.06", "distance_beyond_the_edge's_row_A": -3.96, "height_over_the_edge's_row_A": 2.09, "most_displaced_atom_of_the_slab": "Ta, by 0.14 Å", "adatom's_Bader_charge_e": 0.33, "adatom's_Hirshfeld_moment_muB": 0.0, "change_in_the_work_function_eV": -0.49, "atoms_around_the_adatom_A": "Hf 0.00 0.00 0.00; Ta 1.00 0.93 -2.27; Ta -0.98 -1.82 -1.74; Ta -1.88 0.89 -2.16; Ta 1.87 -1.76 -1.67; Ta 0.00 -0.85 -4.18"}, "saddle on the terrace": {"energy_over_the_terrace_site_eV": 0.343, "nearest_neighbours_A": "1 Ta at 2.61, 1 Ta at 2.65", "distance_beyond_the_edge's_row_A": -3.91, "height_over_the_edge's_row_A": 2.14, "most_displaced_atom_of_the_slab": "Ta, by 0.22 Å", "adatom's_Bader_charge_e": 0.34, "adatom's_Hirshfeld_moment_muB": 0.0, "change_in_the_work_function_eV": -0.51, "adatom's_rough_share_of_the_motion_along_the_path": 0.94, "atoms_around_the_adatom_A": "Hf 0.00 0.00 0.00; Ta -0.45 1.00 -2.36; Ta 0.58 -1.84 -1.82; Ta -2.24 -1.65 -1.71; Ta 2.36 0.84 -2.16; Ta -3.26 0.93 -2.23; Ta 3.40 -1.75 -1.74"}, "site at the brink": {"energy_over_the_terrace_site_eV": -0.002, "nearest_neighbours_A": "1 Ta at 2.63, 1 Ta at 2.68, 1 Ta at 2.95, 1 Ta at 3.05", "distance_beyond_the_edge's_row_A": -1.22, "height_over_the_edge's_row_A": 2.03, "most_displaced_atom_of_the_slab": "Ta, by 0.20 Å", "adatom's_Bader_charge_e": 0.34, "adatom's_Hirshfeld_moment_muB": 0.0, "change_in_the_work_function_eV": -0.43, "atoms_around_the_adatom_A": "Hf 0.00 0.00 0.00; Ta -0.77 -1.78 -1.77; Ta 1.06 1.01 -2.24; Ta -1.81 0.94 -2.13; Ta 2.04 -1.52 -1.67; Ta 0.11 -0.80 -4.15; Ta -3.59 -1.44 -1.73"}, "saddle of the descent by a hop": {"energy_over_the_terrace_site_eV": 1.623, "nearest_neighbours_A": "1 Ta at 2.60, 1 Ta at 2.64", "distance_beyond_the_edge's_row_A": 0.97, "height_over_the_edge's_row_A": 1.83, "most_displaced_atom_of_the_slab": "Ta, by 0.13 Å", "adatom's_Bader_charge_e": 0.32, "adatom's_Hirshfeld_moment_muB": 0.0, "change_in_the_work_function_eV": -0.42, "adatom's_rough_share_of_the_motion_along_the_path": 0.88, "atoms_around_the_adatom_A": "Hf 0.00 0.00 0.00; Ta 1.48 0.63 -2.05; Ta -1.51 0.65 -2.07; Ta 0.30 -1.31 -3.68; Ta 0.32 3.15 -2.33; Ta -0.56 1.41 -4.36"}, "saddle of the descent by exchange": {"energy_over_the_terrace_site_eV": 0.562, "nearest_neighbours_A": "1 Ta at 2.65, 1 Ta at 2.75, 1 Ta at 2.80, 1 Ta at 2.95", "distance_beyond_the_edge's_row_A": -0.89, "height_over_the_edge's_row_A": 1.6, "most_displaced_atom_of_the_slab": "Ta, by 1.13 Å, with its neighbours 1 Ta at 2.54, 1 Hf at 2.65, 1 Ta at 2.71, 1 Ta at 2.88, 1 Ta at 2.97, 1 Ta at 3.04 Å", "adatom's_Bader_charge_e": 0.38, "adatom's_Hirshfeld_moment_muB": 0.0, "change_in_the_work_function_eV": -0.38, "adatom's_rough_share_of_the_motion_along_the_path": 0.19, "atoms_around_the_adatom_A": "Hf 0.00 0.00 0.00; Ta -0.27 -2.30 -1.29; Ta -1.43 1.43 -1.87; Ta 1.51 1.49 -1.82; Ta 2.37 -1.15 -1.33; Ta -2.95 -1.01 -1.38; Ta 0.49 -0.44 -3.57"}, "site at the step's foot": {"nearest_neighbours_A": "1 Ta at 2.73, 1 Ta at 2.80, 1 Ta at 2.82, 1 Ta at 2.93", "distance_beyond_the_edge's_row_A": 2.67, "height_over_the_edge's_row_A": 0.01, "most_displaced_atom_of_the_slab": "Ta, by 0.13 Å", "adatom's_Bader_charge_e": 0.42, "adatom's_Hirshfeld_moment_muB": 0.0, "change_in_the_work_function_eV": -0.19, "atoms_around_the_adatom_A": "Hf 0.00 0.00 0.00; Ta 1.10 0.78 -2.37; Ta -0.75 -1.92 -1.89; Ta -0.70 2.70 -0.44; Ta -1.78 0.75 -2.20; Ta 2.07 2.51 -0.50; Ta 2.09 -1.85 -1.83"}, "saddle along the step's foot": {"energy_over_the_terrace_site_eV": -0.862, "nearest_neighbours_A": "1 Ta at 2.64, 1 Ta at 2.79, 1 Ta at 2.82", "distance_beyond_the_edge's_row_A": 2.72, "height_over_the_edge's_row_A": 0.03, "most_displaced_atom_of_the_slab": "Ta, by 0.17 Å", "adatom's_Bader_charge_e": 0.41, "adatom's_Hirshfeld_moment_muB": 0.0, "change_in_the_work_function_eV": -0.19, "adatom's_rough_share_of_the_motion_along_the_path": 0.93, "atoms_around_the_adatom_A": "Hf 0.00 0.00 0.00; Ta -0.32 0.86 -2.47; Ta 0.74 -1.87 -1.94; Ta 0.72 2.68 -0.52; Ta -2.09 -1.81 -1.84; Ta -2.02 2.60 -0.50; Ta 2.47 0.76 -2.20; Ta -3.16 0.80 -2.30"}}, "clean_surface": {"work_function_eV": {"PBEsol": 4.48, "r²SCAN+rVV10": 4.53, "RPBE": 4.24}, "largest_Hirshfeld_moment_of_an_atom_muB": {"PBEsol": 0.0, "r²SCAN+rVV10": 0.38, "RPBE": 0.0}}, "free_atom": {"moment_muB": {"PBEsol": 2.0, "r²SCAN+rVV10": 2.0, "RPBE": 2.0}}, "notes_on_the_results": {"doubts": ["For the terrace site, site at the brink and saddle along the step's foot, the program warned in r²SCAN+rVV10 that it couldn't confirm the electronic state as the lowest.", "The clean slab is magnetic in r²SCAN+rVV10 (up to 0.38 μB on an atom), but not in PBEsol and RPBE. That magnetism may be an error of the functional, which its values then carry."]}, "run_times": ["r²SCAN+rVV10 relaxation of a bulk metal in the DFT code (1 atoms): 12 s on 8 vCPUs (AMD EPYC).", "r²SCAN+rVV10 relaxation of a clean slab (80 atoms): 391 s on one H100.", "PBEsol relaxation of a bulk metal in the DFT code (1 atoms): 8 s on 8 vCPUs (AMD EPYC).", "PBEsol relaxation of a clean slab, 2 runs (80 atoms): 20 to 40 s each on one H100.", "search for sites and paths on the learned potential PET-MAD-S v1.6.0 (81 atoms): 190 s on 8 vCPUs (Intel Xeon).", "PBEsol single points that steer the search in the DFT code, 6 runs (81 atoms): 22 to 27 s each on one H100.", "search for sites and paths on the learned potential PET-OMat-S v1.0.0, corrected to the DFT points so far, 2 runs (81 atoms): 264 to 364 s each on 8 vCPUs (AMD EPYC).", "PBEsol points that settle a minimum, and its search for lower states, in the DFT code, 3 runs (81 atoms): 47 to 49 s each on one H100.", "PBEsol points that settle a saddle, and its search for lower states, in the DFT code, 4 runs (81 atoms): 50 to 64 s each on one H100.", "PBEsol single point of a clean slab, with the search for lower states, in the DFT code (80 atoms): 34 s on one H100.", "PBEsol states of a free atom in the DFT code (1 atoms): 22 s on 8 vCPUs (AMD EPYC).", "PBEsol single points for the adatom's vibrations in the DFT code, 6 runs (81 atoms): 29 to 48 s each on one H100.", "r²SCAN+rVV10 single point of a clean slab, with the search for lower states, in the DFT code (80 atoms): 180 s on one H100.", "r²SCAN+rVV10 states of a free atom in the DFT code (1 atoms): 61 s on 8 vCPUs (AMD EPYC).", "r²SCAN+rVV10 points that settle a minimum, and its search for lower states, in the DFT code, 3 runs (81 atoms): 176 to 463 s each on one H100.", "r²SCAN+rVV10 points that settle a saddle, and its search for lower states, in the DFT code, 4 runs (81 atoms): 232 to 391 s each on one H100.", "RPBE relaxation of a bulk metal in the DFT code (1 atoms): 9 s on 8 vCPUs (AMD EPYC).", "RPBE relaxation of a clean slab, 2 runs (80 atoms): 24 to 44 s each on one H100.", "RPBE single point of a clean slab, with the search for lower states, in the DFT code (80 atoms): 39 s on one H100.", "RPBE states of a free atom in the DFT code (1 atoms): 27 s on 8 vCPUs (AMD EPYC).", "RPBE points that settle a minimum, and its search for lower states, in the DFT code, 3 runs (81 atoms): 50 to 53 s each on one H100.", "RPBE points that settle a saddle, and its search for lower states, in the DFT code, 4 runs (81 atoms): 57 to 77 s each on one H100."]}